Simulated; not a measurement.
{"stack_from_the_bottom_up": "Si-terminated CoSi2(111) | about 7.5 O atoms per nm² | Si-terminated CoSi2(111)", "subject": "The electrical resistance and the adhesion of a join that holds foreign atoms, such as an etch, a precursor or the air leaves, as at the floor of a via in a chip's wiring.", "series": ["Conductors on both sides of about 7.5 O atoms per nm² (what changes is the conductor)", "O between two crystals of Si-terminated CoSi2(111) (what changes is its amount)", "About 7.5 foreign atoms per nm² between two crystals of Si-terminated CoSi2(111) (what changes is their element)"], "method": {"structure": "Plane-wave PAW r²SCAN in our DFT code, at 0 K, with a smooth cutoff centred on 540 eV and no spin–orbit coupling. The slab has 131 atoms and 61 Å², with vacuum beyond it and a dipole correction. Its crystals share one plane lattice, at which each bulk was relaxed along the normal. Each lead's outer planes keep that bulk's spacing, and the upper ones move as one block. The rest was relaxed with 14 k-points in the plane and 0.2 eV of Gaussian smearing, without spin.", "search": "The learned potentials PET-MAD-XS and PET-MAD proposed forms, in 2,790 relaxations and short anneals. Those varied each crystal's translation and twin, the foreign atoms' places, those of a compound's unlike atoms, and the number of each lead's atoms at its face (by whole formula units), which come from or go to its bulk. The first, independent searches ended 0.02, 0.04, 0.20 and 0.23 J/m² over PET-MAD's lowest, and others went on from their forms, so a lower one may well exist. r²SCAN relaxed 16 forms, and the lowest that kept both leads' crystals whole is given, whose start PET-MAD had put 0.01 J/m² over its own. The faces, their orientation and the repeat were chosen, and the foreign atoms were kept at the join and from forming a gas's molecules, so their loss wasn't tried.", "resistance": "Landauer transmission at zero bias between two semi-infinite perfect crystals, from plane-wave PAW DFT in our DFT code, in r²SCAN, PBEsol and LAK (the meta-GGA of Lebeda, Aschebrock and Kümmel), all on one structure. The junction's potential comes from a slab of 221 atoms, with about 15 Å or more of each crystal, k-points that span 38 Å or more, a Gaussian smearing of 0.1 eV and no search for lower electronic states. Each crystal's potential comes from a bulk run of its own. The plane waves fade out smoothly around 540 eV in r²SCAN, 510 eV in PBEsol and 570 eV in LAK. The conductance per area, G, is averaged over the electrons' energies at 300 K, with the atoms at rest, and is summed over 82 inequivalent k-points in r²SCAN, on a fixed mesh of 16×10. With G₁ and G₂ the perfect crystals' ballistic conductances, the specific resistance is 1/G − (1/G₁ + 1/G₂)/2, a formula that takes the arriving electrons' directions to be randomised. 1 fΩ m² is 10⁻¹⁵ Ω m².", "adhesion": "The work of separation is the least that was found for a cut at the join, with the foreign atoms free to take any place on either face, so a fast crack may need more. The leads' atoms only relax after each such move, though that can rebuild a face. None comes from or goes to the bulk on parting, so the faces keep any vacancies of the join. The potentials relaxed 1,409 partings, and r²SCAN their best 3. Those came from two independent searches, whose works differed by 0.03 J/m² (2.0%). They tried other places for the foreign atoms only in cuts that ran among them or within about a plane of the nearest, though then from any depth, and only relaxed the other cuts. Each half keeps the stack's plane lattice, and was shaken and relaxed by r²SCAN, with no other search for reconstructions. The energies are single points with 28 k-points and 0.15 eV of smearing, extrapolated to none, each with a search for lower electronic states, which tries other magnetic orders in r²SCAN only. PBEsol and RPBE use r²SCAN's structures, scaled evenly to their own mean volume of the two leads."}, "checks_and_errors": {"resistance": "This method missed its lab check. On sharp joins of 27 pairs of elemental metals, the main method differed from the resistances measured in cold, mostly sputtered multilayers by a factor of 1.8 on average, with 16 too high, and several off by over threefold. A magnet counted by a quarter of the sum of its two spins' resistances. Without the 4 pairs that mix most in those samples the mean factor was 1.6. Where two pairs' measurements differ by over 75%, it ordered them rightly 83% of the time. Through a layer of h-BN it was many orders of magnitude under the one measurement, whose transferred sheet may not have been in clean contact. We found no usable measurement for a conducting liner, a residue or a compound's join. As a second code, SIESTA with TBtrans repeated 88 of our smaller junctions in PBEsol, on the same structures and by the same formula. Of those, 53 had a liner or residue, and 81 were drawn at random. It gave no result on 2 more. It hadn't finished 2 more. Our DFT code's whole resistance differed from SIESTA's by a median 1.9%, and by at most 17%.", "adhesion": "Works of adhesion missed our lab check, on 12 similar pairs, nearly all with Cu. Clean cells at 0 K differed from the measurements, most of which were made hot, by 99% of their size on average (10 too high).", "our_tests_of_these_stacks": "In 12 stacks, longer leads with refined k-points moved the resistance by under 4%, but by 9% through graphene. In eight, denser k-points moved the work by under 1%. The structure is far less sure. Nearly tied forms have differed twofold in resistance. In ten such joins a repeat of 1.6 to 2 times the area, with nearly the same amount, changed the resistance by a median 11% and by up to 33%. It changed the work by a median 11% and by up to 43%, except that the weakest join's doubled. Those changes include any misses of the searches. In 12 drawn at random, a search of twice the effort from another seed ended over 0.01 J/m² lower twice and higher twice, by up to 0.09 J/m² (about 4% of a typical work). ", "limits": "A join with foreign atoms is in the lowest form that was found with the conductors' faces free to rearrange, and not as a process would leave it. Leads of one conductor are aligned or twinned, so their clean join has no ordinary grain boundary and little or no resistance, whereas two conductors' has its own. The repeat is too small for wide islands. Semilocal functionals can make an oxide or a halide conduct too well."}, "layers_in_r²SCAN": {"lower CoSi2": {"crystal": "fluorite", "surface_cells": 5, "principal_strains_in_the_plane_percent": [0.0, 0.0], "strain_along_the_normal_percent": 0.0}, "O": {"atoms": {"O": 5}, "atoms_per_nm2": 8.2, "range_of_their_heights_A": 1.51}, "upper CoSi2": {"crystal": "fluorite", "surface_cells": 5, "principal_strains_in_the_plane_percent": [0.0, 0.0], "strain_along_the_normal_percent": 0.0, "least_angle_between_its_closest_rows_and_those_of_the_crystal_below_deg": 0, "orientation": "the lower lead's"}, "the_conductor's_atoms_at_the_join_beyond_two_perfect_faces": 6}, "resistance": {"by_method": {"r²SCAN": {"specific_resistance_fOhm_m2": 4.71, "conductance_per_fOhm_m2": 0.1689, "perfect_crystal's_ballistic_conductance_per_fOhm_m2": 0.828, "percent_of_channels_reflected": 79.6, "change_in_the_resistance_on_every_other_k_point_percent": -0.2}, "PBEsol": {"specific_resistance_fOhm_m2": 4.38, "conductance_per_fOhm_m2": 0.1795, "perfect_crystal's_ballistic_conductance_per_fOhm_m2": 0.836, "percent_of_channels_reflected": 78.5, "change_in_the_resistance_on_every_other_k_point_percent": -0.4}, "LAK": {"specific_resistance_fOhm_m2": 5.08, "conductance_per_fOhm_m2": 0.1588, "perfect_crystal's_ballistic_conductance_per_fOhm_m2": 0.821, "percent_of_channels_reflected": 80.7, "change_in_the_resistance_on_every_other_k_point_percent": -0.3}}, "range_across_methods_as_percent_of_their_mean": 14.9, "what_it_adds_to_a_via_of_10_by_10_nm_in_r²SCAN_ohm": 47.1}, "adhesion": {"the weakest cut": {"work_of_separation_J_m2": {"r²SCAN": 1.66, "PBEsol": 1.88, "RPBE": 0.99}, "O_atoms_on_each_half": {"lower": 5, "upper": 0}, "outer_layers_of_each_relaxed_half_ending_at_its_face": {"lower": "5 Co + 5 Si (over 1.0 Å) / 1 Co / 5 O + 5 Si (over 1.3 Å)", "upper": "5 Si / 5 Si / 5 Co / 4 Si / 1 Co"}, "work_functions_of_the_parted_faces_in_r²SCAN_eV": {"lower half": 5.33, "upper half": 4.71}}}, "other_low_forms": [{"r²SCAN_energy_over_the_given_form_J_m2": 0.022, "r²SCAN_specific_resistance_fOhm_m2": 6.06}, {"r²SCAN_energy_over_the_given_form_J_m2": 0.023, "r²SCAN_specific_resistance_fOhm_m2": 3.97}], "with_copper_for_comparison": {"Cu(111) | about 7.5 O atoms per nm² | Cu(111)": {"specific_resistance_fOhm_m2": {"r²SCAN": 1.27, "PBEsol": 1.19, "LAK": 1.32}, "work_of_separation_J_m2": {"r²SCAN": 1.55, "PBEsol": 1.49, "RPBE": 0.67}}}, "bonds_and_charges_in_r²SCAN": {"O": {"its_atoms": {"O": {"atoms": 5, "mean_bader_charge_e": -1.69}}, "their_neighbours": {"O-O": {"shortest_A": 2.54}, "O-Si": {"shortest_A": 1.64, "within_2.12_A": {"for_each_atom": 2.4, "mean_A": 1.73}}, "O-Co": {"shortest_A": 2.08, "within_2.35_A": {"for_each_atom": 0.4, "mean_A": 2.11}}}, "the_leads'_atoms_within_its_range_of_heights": {"Si": {"atoms": 4, "mean_bader_charge_e": 1.51}}, "the_leads'_atoms_that_it_touches_beyond_that_range": {"Si": {"atoms": 5, "mean_bader_charge_e": 1.16}, "Co": {"atoms": 2, "mean_bader_charge_e": -0.95}}}, "the leads' deeper relaxed planes": {"lower CoSi2": {"Si": {"atoms": 15, "mean_bader_charge_e": 0.58}, "Co": {"atoms": 5, "mean_bader_charge_e": -1.17}}, "upper CoSi2": {"Si": {"atoms": 15, "mean_bader_charge_e": 0.58}, "Co": {"atoms": 5, "mean_bader_charge_e": -1.17}}}, "net_bader_charge_e_per_nm2": {"O": -13.8}}, "notes": ["From the bottom up, the repeat's layers of atoms around the O are 5 Si / 5 Si / 5 Co + 5 Si (over 1.0 Å) / 5 O + 4 Si + 2 Co (over 1.7 Å) / 5 Co + 5 Si (over 1.1 Å) / 5 Si / 5 Si, with 1.5, 1.2, 2.2, 2.1, 1.1 and 1.5 Å between their mean heights. The plane there that the fewest bonds between the leads' atoms cross has 48% as many as in the lower crystal, counting a bond as fading from 2.37 to 2.65 Å.", "On parting, 1 Si of the leads moved by over 1 Å (up to 2.8), and the work includes whatever that rebuilding gains.", "r²SCAN found moments of up to 1.7 μB in the upper half, counting the slab's far faces.", "PBEsol found moments of up to 0.9 μB in the upper half, counting the slab's far faces.", "RPBE found moments of up to 1.2 μB in the upper half, counting the slab's far faces."], "structure": {"about": "The relaxed slab. Its first 30 atoms and its next 30 are perfect crystal, which the lower and the upper lead continue.", "cell_A": [[6.5102, 0.0, 0.0], [-3.2551, 9.3966, 0.0], [0.0, 0.0, 40.0]], "atoms_A": [["Si", 2.17, 7.517, 11.103], ["Si", 5.425, 1.879, 11.103], ["Si", -1.085, 5.638, 11.103], ["Si", 2.17, 0.0, 11.103], ["Si", 2.17, 3.759, 11.103], ["Co", 1.085, 5.638, 10.336], ["Co", 4.34, 0.0, 10.336], ["Co", 4.34, 3.759, 10.336], ["Co", -2.17, 7.517, 10.336], ["Co", 1.085, 1.879, 10.336], ["Si", 3.255, 5.638, 9.569], ["Si", 0.0, 0.0, 9.569], ["Si", 0.0, 3.759, 9.569], ["Si", 0.0, 7.517, 9.569], ["Si", 3.255, 1.879, 9.569], ["Si", 4.34, 0.0, 8.034], ["Si", 4.34, 3.759, 8.034], ["Si", -2.17, 7.517, 8.034], ["Si", 1.085, 1.879, 8.034], ["Si", 1.085, 5.638, 8.034], ["Co", 0.0, 7.517, 7.267], ["Co", 3.255, 1.879, 7.267], ["Co", 3.255, 5.638, 7.267], ["Co", 0.0, 0.0, 7.267], ["Co", 0.0, 3.759, 7.267], ["Si", 2.17, 7.517, 6.5], ["Si", 5.425, 1.879, 6.5], ["Si", -1.085, 5.638, 6.5], ["Si", 2.17, 0.0, 6.5], ["Si", 2.17, 3.759, 6.5], ["Si", 4.356, 0.15, 26.819], ["Si", 4.356, 3.909, 26.819], ["Si", -2.154, 7.667, 26.819], ["Si", 1.101, 2.029, 26.819], ["Si", 1.101, 5.788, 26.819], ["Co", 2.186, 0.15, 27.586], ["Co", 2.186, 3.909, 27.586], ["Co", 2.186, 7.667, 27.586], ["Co", 5.441, 2.029, 27.586], ["Co", -1.069, 5.788, 27.586], ["Si", 3.271, 2.029, 28.353], ["Si", 3.271, 5.788, 28.353], ["Si", 0.016, 0.15, 28.353], ["Si", 0.016, 3.909, 28.353], ["Si", 0.016, 7.667, 28.353], ["Si", 2.186, 7.667, 29.887], ["Si", 5.441, 2.029, 29.887], ["Si", -1.069, 5.788, 29.887], ["Si", 2.186, 0.15, 29.887], ["Si", 2.186, 3.909, 29.887], ["Co", 0.016, 7.667, 30.655], ["Co", 3.271, 2.029, 30.655], ["Co", 3.271, 5.788, 30.655], ["Co", 0.016, 0.15, 30.655], ["Co", 0.016, 3.909, 30.655], ["Si", 4.356, 0.15, 31.422], ["Si", 4.356, 3.909, 31.422], ["Si", -2.154, 7.667, 31.422], ["Si", 1.101, 2.029, 31.422], ["Si", 1.101, 5.788, 31.422], ["Si", 4.364, 3.69, 17.319], ["Si", -2.139, 7.492, 17.019], ["Si", 1.094, 1.846, 17.371], ["Si", 1.101, 5.614, 16.895], ["Si", 4.329, 0.107, 17.04], ["Co", 3.194, 1.961, 16.45], ["Co", 3.288, 5.622, 16.668], ["Co", 0.032, 0.007, 16.371], ["Co", 0.01, 3.747, 16.579], ["Co", 0.025, 7.512, 16.529], ["Si", 5.425, 1.905, 15.717], ["Si", -1.119, 5.564, 15.69], ["Si", 2.194, 0.036, 15.672], ["Si", 2.163, 3.766, 15.631], ["Si", 2.201, 7.525, 15.655], ["Si", 3.252, 5.631, 14.192], ["Si", 0.01, 0.025, 14.122], ["Si", -0.013, 3.742, 14.187], ["Si", -0.002, 7.521, 14.156], ["Si", 3.258, 1.888, 14.157], ["Co", 2.154, 3.775, 13.408], ["Co", 2.181, 7.504, 13.414], ["Co", 5.416, 1.89, 13.416], ["Co", -1.098, 5.627, 13.434], ["Co", 2.189, 0.001, 13.401], ["Si", 4.33, 3.761, 12.627], ["Si", -2.162, 7.517, 12.637], ["Si", 1.087, 1.883, 12.633], ["Si", 1.066, 5.642, 12.635], ["Si", 4.358, -0.004, 12.639], ["Si", 2.25, 3.913, 20.533], ["Si", 2.183, 7.644, 20.926], ["Si", 5.346, 2.07, 20.817], ["Si", -1.008, 5.758, 20.931], ["Si", 2.212, 0.184, 20.749], ["Co", 0.048, 3.844, 21.367], ["Co", 0.026, 7.667, 21.639], ["Co", 3.213, 2.045, 21.422], ["Co", 3.34, 5.781, 21.317], ["Co", 0.019, 0.165, 21.347], ["Si", 1.148, 5.73, 22.207], ["Si", 4.345, 0.199, 22.253], ["Si", 4.337, 3.894, 22.21], ["Si", -2.158, 7.695, 22.252], ["Si", 1.089, 2.023, 22.297], ["Si", 3.26, 2.037, 23.745], ["Si", 3.283, 5.777, 23.714], ["Si", 0.008, 0.151, 23.749], ["Si", 0.022, 3.902, 23.731], ["Si", 0.02, 7.651, 23.843], ["Co", 1.091, 2.026, 24.535], ["Co", 1.123, 5.76, 24.495], ["Co", 4.359, 0.164, 24.518], ["Co", 4.368, 3.908, 24.491], ["Co", -2.179, 7.66, 24.514], ["Si", 2.203, 3.895, 25.285], ["Si", 2.173, 7.659, 25.285], ["Si", 5.437, 2.04, 25.289], ["Si", -1.066, 5.782, 25.278], ["Si", 2.181, 0.145, 25.285], ["O", -0.479, 8.35, 19.739], ["Si", -0.075, 3.993, 18.954], ["Si", 0.141, 7.31, 18.64], ["O", 4.785, 0.347, 18.629], ["Co", 0.995, 2.03, 19.8], ["Si", 6.355, 0.279, 19.136], ["O", 1.723, 7.125, 19.272], ["O", -0.55, 5.857, 19.24], ["Co", 2.071, 3.863, 18.114], ["Si", 2.933, 5.78, 19.007], ["O", -2.725, 8.487, 18.229]]}, "run_times": ["r²SCAN relaxation of a bulk crystal, in our DFT code (3 atoms): 11 s on 16 vCPUs (AMD EPYC).", "r²SCAN relaxation of the bulk crystals on their common plane lattice, in our DFT code (3 atoms): 12 s on 16 vCPUs (AMD EPYC).", "search for the stack's forms with the learned potentials PET-MAD-XS and PET-MAD, 10 runs (131 atoms): 1,401 to 6,524 s each on 16 vCPUs (AMD EPYC, Intel Xeon).", "r²SCAN relaxation of the stack, in our DFT code, 16 runs (125 to 137 atoms): 18 to 31 s each on one H200.", "r²SCAN single point of a strained bulk crystal, in our DFT code (3 atoms): 14 s on 16 vCPUs (AMD EPYC).", "r²SCAN single point, in our DFT code, 5 runs (60 to 131 atoms): 38 to 65 s each on one H200.", "search for the weakest cut with the learned potentials PET-MAD-XS and PET-MAD, 2 runs (131 atoms): 693 to 986 s each on 16 vCPUs (AMD EPYC).", "r²SCAN relaxation of one of the parted halves, in our DFT code, 7 runs (60 to 71 atoms): 12 to 18 s each on one H200.", "PBEsol relaxation of a bulk crystal, in our DFT code (3 atoms): 7 s on 16 vCPUs (Intel Xeon).", "PBEsol single point, in our DFT code, 3 runs (60 to 131 atoms): 18 to 35 s each on one H200.", "RPBE relaxation of a bulk crystal, in our DFT code (3 atoms): 9 s on 16 vCPUs (AMD EPYC).", "RPBE single point, in our DFT code, 3 runs (60 to 131 atoms): 25 to 35 s each on one H200.", "r²SCAN single point, in our DFT code (60 atoms): 26 s on one H100.", "r²SCAN transmission in our DFT code, 3 runs (221 atoms): 76 to 86 s each on one H200.", "PBEsol transmission in our DFT code (221 atoms): 74 s on one H200.", "LAK transmission in our DFT code (221 atoms): 82 s on one H200."]}